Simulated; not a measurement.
{"formula": "Ti5CrMn4", "space_group": "P4/mmm", "property": "orbital make-up of the electronic states", "method": {"name": "r²SCAN, with Löwdin's projections of the states", "program": "our DFT code", "known_error": "In our tests on 61 crystals, our DFT code and VASP agreed within 0.05 eV on a centre and 1 point on a share nine times in ten, but another choice of orbitals often changes a share by 10 to 60% of itself, and typically moves a centre by 0.1 eV, or by 0.3 for an early metal's d and 0.7 for a metal's p."}, "notes": ["Our DFT code projects the states on free atoms' orbitals, made orthogonal by Löwdin's method, and our own script averages over energy, so counts and shares are approximate.", "A shell's centre is the mean energy of the middle 80% of its filled states, over all its element's atoms, and its marks are the means around their 10% and 90% points. Its count includes its share of the bonds, so a formally empty shell has one too.", "Energies are from the Fermi level, and states are counted down to −12 eV, or −17 for Ti 3d and Cr 3d. A shell may have gaps between its marks, so its centre is a mean and needn't be a level. Weight in a distant band can pull a mark far out, and the centre too.", "Densities of states are of both spins, and are converged to about 5%, except beside narrow peaks and in dips. Those at the Fermi level are averaged over about 0.1 eV, so beside a steep edge they take in its tail.", "The rest of the states lies in shells that aren't named, such as most elements' outer s, or in no orbital, as between the atoms. Most metals' empty p shells aren't projected on, so their neighbours' counts and shares take in part of that weight.", "The remaining notes are on the crystal's structure and ground state.", "r²SCAN puts the magnetic metals Cr, Fe and Co too low in energy beside many of their compounds, so one that has been made can seem unstable, most of all where that element is among its competing phases.", "r²SCAN can give a metal moments that are too large, or that the real one lacks, and can choose the wrong order."], "values": {"filled_shells": {"Ti 3d": {"electrons_per_atom": 2.9, "centre_eV": -1.75, "lower_mark_eV": -3.3, "upper_mark_eV": -0.4}, "Cr 3d": {"electrons_per_atom": 5.0, "centre_eV": -2.36, "lower_mark_eV": -3.3, "upper_mark_eV": -1.0}, "Mn 3d": {"electrons_per_atom": 5.9, "centre_eV": -1.71, "lower_mark_eV": -3.0, "upper_mark_eV": -0.5}}, "states_at_the_fermi_level_per_eV_per_atom": 0.71, "mean_states_per_eV_per_atom_in_ranges_from_the_fermi_level": {"−1.5 to 0 eV": 1.35, "−0.3 to 0 eV": 0.93, "0 to 0.3 eV": 0.57, "0 to 1.5 eV": 0.83}, "shares_at_the_fermi_level_percent": {"Mn 3d": 47, "Ti 3d": 33, "Cr 3d": 3, "the rest": 17}, "states_at_the_fermi_level_per_eV_per_atom_of_its_element": {"Ti 3d": 0.47, "Cr 3d": 0.21, "Mn 3d": 0.83}}, "structure": {"cell": {"a": 3.028, "c": 15.283}, "sites": [["Ti", "1a", 0, 0, 0], ["Ti", "2g", 0, 0, 0.2013], ["Ti", "2g", 0, 0, 0.3878], ["Cr", "1d", 0.5, 0.5, 0.5], ["Mn", "2h", 0.5, 0.5, 0.0984], ["Mn", "2h", 0.5, 0.5, 0.2982]], "relaxed_in": "r²SCAN", "starting_structure": "a calculated one from the Alexandria database"}, "ground_state": {"method": "r²SCAN", "program": "our DFT code", "energy_above_hull_meV_per_atom": 13, "magnetic_order": "ferrimagnetic"}, "notes_on_the_results": {"notes": ["Within 1.5 eV of the Fermi level the density of states, per eV and atom and averaged over about 0.1 eV, is highest (1.71) at −1.25 eV. Within 1.5 eV of the Fermi level it is lowest (0.52) at +0.20 eV."]}, "run_times": {"this_property": ["Our DFT code, r²SCAN single point with density of states (20 atoms, 192 k-points, 1,125-point k-mesh for the density of states, spin-polarised): 10 min on 4 vCPUs (Intel Xeon)."]}}